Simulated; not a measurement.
{"material": "amorphous Si₆₄Ca₃₆ oxynitride with 29% N", "nominal_atomic_percent": {"Ca": 14.8, "N": 17.08, "O": 41.81, "Si": 26.31}, "how_its_cells_were_made": "The learned potential PET-MAD-S 1.6 cooled 6 melts of about 98 atoms (starting temperature 4000 to 4200 K) at 87 to 92 K/ps, with its pressure corrected to DFT's, to 45% of their starting temperature, and then to 300 K in a few ps. VASP, in r²SCAN+rVV10 without spin, then relaxed each glass's atoms and volume at 0 K. Springs kept the hot anions from pairing. So fast a quench leaves more disorder than a real glass has, and the composition may really crystallise or unmix.", "cell": "Number 2 of 6. One cell's values scatter about the glass's.", "atoms_in_the_cell": {"Ca": 15, "N": 18, "O": 42, "Si": 27}, "structure": {"method": "A learned potential's quench, last relaxed in r²SCAN+rVV10 by our DFT code.", "cubic_cell_side_angstrom": 11.099, "positions_angstrom": {"Ca": [[2.8, 3.76, 1.35], [10.96, 5.64, 9.52], [5.82, 5.84, 1.26], [4.92, 8.19, 6.27], [8.18, 2.89, 0.42], [3.11, 0.25, 10.79], [2.88, 1.68, 4.79], [9.18, 3.38, 7.73], [8.49, 8.87, 8.32], [5.2, 4.34, 4.85], [9.06, 9.89, 4.59], [1.75, 8.79, 5.01], [6.59, 1.55, 8.61], [10.26, 8.69, 0.38], [1.66, 5.93, 6.8]], "N": [[2.35, 10.83, 3.67], [4.21, 2.03, 0.69], [10.65, 0.26, 3.5], [5.07, 0.17, 2.94], [10.97, 0.94, 8.51], [6.73, 1.86, 2.03], [2.18, 6.17, 9.24], [8.89, 7.83, 2.12], [1.51, 2.31, 10.35], [7.67, 5.95, 3.62], [3.51, 9.26, 1.63], [8.2, 5.32, 0.95], [1.47, 7.47, 0.45], [7.41, 3.43, 4.45], [5.12, 10.09, 10.5], [4.31, 7.42, 10.69], [6.05, 8.19, 8.46], [9.82, 4.83, 3.12]], "O": [[3.1, 4.14, 7.87], [2.2, 1.79, 7.76], [3.05, 5.63, 4.98], [1.5, 10.16, 7.23], [6.77, 10.57, 8.23], [8.58, 1.72, 9.44], [4.15, 2.77, 3.21], [8.62, 7.6, 5.75], [2.76, 7.99, 6.95], [0.29, 3.2, 1.5], [6.11, 6.48, 5.64], [3.96, 5.53, 2.47], [7.44, 0.6, 4.49], [4.38, 2.13, 9.04], [0.76, 9.38, 2.1], [9.48, 1.99, 5.35], [0.29, 3.68, 8.24], [2.29, 8.95, 9.48], [9.19, 7.19, 10.15], [7.44, 2.18, 6.79], [4.09, 9.06, 4.42], [0.15, 7.06, 5.22], [6.67, 6.23, 10.24], [9.5, 10.17, 9.89], [2.15, 7.42, 3.15], [4.35, 2.48, 6.3], [0.65, 1.0, 5.88], [3.91, 4.32, 10.46], [6.33, 3.21, 10.35], [0.51, 2.84, 4.09], [4.12, 10.04, 7.94], [1.34, 0.74, 1.39], [10.42, 6.59, 7.6], [1.5, 4.91, 2.91], [7.01, 8.5, 4.0], [8.85, 4.67, 9.55], [7.71, 10.28, 2.36], [10.19, 1.25, 0.14], [4.81, 5.82, 8.5], [10.01, 10.16, 6.66], [6.13, 8.28, 1.44], [9.29, 5.09, 5.75]], "Si": [[5.56, 9.74, 8.89], [0.14, 11.09, 7.11], [6.79, 0.45, 2.93], [5.02, 1.8, 2.17], [0.53, 1.88, 0.52], [7.82, 2.05, 5.26], [7.31, 7.08, 4.8], [9.74, 0.65, 9.72], [5.49, 6.98, 9.41], [2.67, 9.27, 7.93], [9.96, 6.61, 6.07], [2.02, 8.32, 1.76], [8.53, 4.61, 4.31], [10.81, 1.48, 4.62], [2.55, 7.46, 10.27], [3.46, 5.15, 9.09], [3.58, 2.6, 7.68], [8.79, 6.11, 2.29], [2.73, 5.91, 3.44], [0.16, 4.0, 2.95], [3.84, 10.1, 3.21], [4.81, 8.87, 0.5], [0.97, 10.91, 2.73], [8.27, 5.88, 10.46], [0.95, 2.29, 8.76], [7.45, 8.66, 2.37], [4.8, 2.89, 10.49]]}}, "density": {"method": "The volume that VASP's r²SCAN+rVV10 gave after the learned potential's quench.", "known_error": "It was 4% from the measured density (root mean square) in 45 oxide glasses and dense films.", "g_per_cm3": 2.77}, "thermal_conductivity": {"method": "Calculated by the harmonic theory of Allen and Feldman, in r²SCAN+rVV10 without spin, by our plane-wave PAW DFT code. That relaxed the cell's atoms again at its volume, to 0.003 eV/Å, and found its force constants by perturbation theory, at 500 eV and Γ. They were interpolated to 4×4×4 wavevectors, with the long-ranged forces of the Born charges. A mode's diffusivity sums its couplings to the others by the heat flux, and we gave that sum's delta function a Gaussian's standard deviation of 1.4 meV, which is four spacings of the lower half of the modes. The modes have Bose–Einstein statistics, and the structure is frozen at every temperature. Anharmonicity, the long free paths of sound waves, any electrons' heat and a film's interfaces are left out.", "known_error": "It usually reads low, and it failed its check on films. For about 55 bulk oxide glasses at room temperature, it gave a median 0.8 of the measured value, and 0.65 to 1.1 for eight in ten. About a quarter of those were measured as diffusivities, which we multiplied by our own heat capacities. For 19 oxide and nitride films the median was 0.8 too, but that range was 0.5 to 1.6, and it predicted the changes between one laboratory's films no better than assuming none. In–Zn and In–Ga–Zn oxides read 0.45 to 0.75, and no oxide of Hf or Zr could be checked. Other temperatures are nearly unchecked, and the cold values can be much lower still, as Si₃N₄'s was at 100 K.", "at_300_k_w_per_m_k": 0.907, "along_x_y_and_z_at_300_k_w_per_m_k": [0.923, 0.874, 0.923], "by_temperature_w_per_m_k": {"100 K": 0.471, "150 K": 0.649, "200 K": 0.766, "250 K": 0.848, "300 K": 0.907, "400 K": 0.986, "500 K": 1.03, "600 K": 1.07}}, "dielectric_response": {"method": "Perturbation theory in r²SCAN+rVV10 by our DFT code, on a shifted 2×2×2 mesh, with the ions' part from the harmonic modes at Γ. One soft mode can dominate that part in a cell.", "known_error": "These weren't themselves checked against measurements. In 356 oxide cells both constants were a median 2% above those of a method in VASP, whose static constant erred by about 25% against measured oxides. That one was 1.6 to 1.8 times too high for five of nine films with much La or Zr, and only 0.4 to 0.6 of the four highest measured constants, those of Nb₂O₅, SrTa₂O₆, LaLuO₃ and a bismuth borate.", "electronic_dielectric_constant": 2.96, "static_dielectric_constant": 8.29, "mean_born_charges_e": {"Ca": 2.39, "N": -2.16, "O": -1.88, "Si": 3.04}}, "run_times": ["r²SCAN+rVV10 relaxation, perturbation theory with a field and Allen–Feldman sums in our DFT code (102 atoms): 457 s on 16 vCPUs (AMD EPYC)."]}